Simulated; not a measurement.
{"formula": "Mg2ZnSe2S", "space_group": "Cmc2_1", "property": "point defect", "of": {"defect": "Se vacancy"}, "method": {"name": "HSE06 supercell at one k-point, with the atoms held where r²SCAN left them after a search in PBEsol, and corrected for its size", "program": "VASP 6.6.1, with our DFT code for the band gap and the permittivities, and pydefect 0.10.1 for the correction", "known_error": "Seven anion vacancies' levels were 0.5 eV from measured ones on average."}, "notes": ["Charges from +2 to −2 were calculated, in a supercell of 48 atoms whose images lie 9.6 Å apart. There, at one mean-value k-point, away from Γ, VASP relaxed 14 defect structures with PBEsol, and then, with r²SCAN, the best at each charge that the defect held. A relaxation stops, often at its first step in the second functional, once it is predicted to gain under 4 meV more in the first or 8 meV in the second, and that gain is counted. One that runs out of steps may have up to 50 meV left. The size correction (after Kumagai and Oba) uses a static permittivity of 7.2 to 7.8 by axis.", "Only the nearest neighbours are listed, so longer bonds may be left out.", "The remaining notes are on the crystal's structure and ground state.", "The gap in r²SCAN is typically 20 to 30% too narrow, by our tests."], "caution": "Some of these results are doubtful; see the notes after them.", "structure": {"cell": {"a": 12.335, "b": 7.063, "c": 6.575}, "sites": [["Mg", "8b", 0.1598, 0.1744, 0], ["Zn", "4a", 0, 0.3483, 0.4813], ["Se", "8b", 0.1596, 0.1752, 0.6086], ["S", "4a", 0, 0.3472, 0.1233]], "relaxed_in": "r²SCAN", "starting_structure": "a calculated one from the Alexandria database"}, "values": {"host_band_gap_eV": 3.53, "stable_charges": [2, 0, -1], "transition_levels": [{"charges": "+2/0", "above_valence_band_eV": 2.02, "below_conduction_band_eV": 1.51}, {"charges": "0/-1", "above_valence_band_eV": 3.53, "below_conduction_band_eV": 0.01}]}, "ground_state": {"method": "r²SCAN", "program": "our DFT code", "energy_above_hull_meV_per_atom": 30, "magnetic_order": "none"}, "notes_on_the_results": {"notes": ["VASP then ran HSE06 on five of the defect's structures and on the perfect cell, with the atoms held. Those are the states that were stable in r²SCAN or might become so, and the hybrid hasn't tested any other charge. The valence-band top is the perfect cell's highest level, moved by r²SCAN's step from its k-point to the true top, and the gap of 3.5 eV is HSE06's by our DFT code.", "As the Fermi level rises through the gap, the defect's charge goes from +2 to 0, then −1. (+2/0) lies 2.02 eV above the valence-band top and 1.51 eV below the conduction-band bottom. It takes more than one electron at once (negative U), and there the charge +1 lies 0.23 eV higher. (0/−1) lies 3.53 eV above the valence-band top and 0.01 eV below the conduction-band bottom.", "Counting from the valence-band top, the study from r²SCAN's energies, in the same gap, has (+2/0) at 1.99 eV; (0/−1) at 3.46 eV.", "At a charge of +2, one Mg atom nearby moves 1.0 Å away from the site, and then has 1 S at 2.41 Å and 3 Se at 2.51 to 2.86 Å, while 2 other Mg atoms move 0.6 to 0.7 Å away from the site. At a charge of 0, its nearest Zn (at first 2.46 Å away) moves about 0.65 Å inwards, and its 3 nearest Mg (at first 2.57 Å away) move by 0.1 to 0.4 Å inwards. At a charge of −1, with one unpaired electron and 42% of the atoms' spin on one Zn and one Mg, its nearest Zn (at first 2.46 Å away) moves about 0.75 Å inwards, and its 3 nearest Mg (at first 2.57 Å away) move about 0.35 Å inwards.", "The level (0/−1) lies so near the conduction-band bottom that the charge −1 may not be stable. HSE06 often makes so wide a gap too narrow, by a few tenths of an eV or, in the widest, by over 2 eV, so levels may lie further from one edge or both than is given, and one just inside the true gap may be missed."]}, "run_times": {"this_property": ["Our DFT code, r²SCAN single point (12 atoms, 36 k-points): 10 s on 4 vCPUs (AMD EPYC).", "Our DFT code, HSE06 single point (12 atoms, 3×3×3 k-mesh): 38 s on 16 vCPUs (AMD EPYC).", "Our DFT code, r²SCAN single point with band energies (12 atoms, 64 k-points, bands at 4 k-points): 14 s on 4 vCPUs (AMD EPYC).", "Our DFT code, r²SCAN DFPT Γ-point phonons, permittivity and Born charges with their ground state (12 atoms, 36 k-points, further k-points of its own for the field's response): 40 s on 16 vCPUs (AMD EPYC).", "pydefect, finite-size charge corrections, 18 runs: 1 to 3 s each on 4 vCPUs, summing to 38 s.", "Its runs, timed or not, include those on the perfect crystal, and the semilocal search for the defect's structures."]}}